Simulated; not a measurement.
{"formula": "AcOBr", "space_group": "P4/nmm", "property": "Seebeck coefficient against doping and temperature", "of": {"carriers": "holes"}, "method": {"name": "Boltzmann equation at a constant relaxation time, on HSE06's bands with spin–orbit coupling, as our own script fitted them to its levels and r²SCAN's", "program": "The DFT code and BoltzTraP2 26.3.1", "known_error": "In our only tests with gaps over 1 eV in r²SCAN, on three oxides and TiCoSb, whose gaps reach 2.2 eV, it fell short of all 14 measured coefficients, typically by a third."}, "notes": ["BoltzTraP2 interpolated the bands from 102 k-points that symmetry leaves distinct, and misses further points near the edges by about 1 meV.", "Each mass is that of one parabolic band with as many holes and the same conductivity or Seebeck coefficient.", "The values without an axis are for grains of all orientations side by side.", "While one sign of carrier conducts, the coefficient depends on how the relaxation time changes with energy, and not on its length. The second set of values has scattering in proportion to the density of states, which in doped crystals missed measurements by more, nearly always falling short, and sometimes had the wrong sign.", "Doping only moves the Fermi level in the static crystal's bands, which is crude at 10²¹ per cm³. Phonon drag and polarons are left out, and whether the crystal can be so doped or so heated isn't calculated.", "The remaining notes are on the crystal's structure and ground state.", "The gap in r²SCAN is typically 20 to 30% too narrow, by our tests.", "With spin–orbit coupling a gap in r²SCAN is usually too narrow, so it needn't be nearer the real one than the gap without."], "values": {"net_doping_per_cm3": [1e+18, 1e+19, 1e+20, 1e+21], "seebeck_coefficient_microvolt_per_K": {"300 K": [486, 295, 146, 83], "600 K": [651, 454, 273, 138], "900 K": [740, 543, 350, 181]}, "seebeck_coefficient_with_scattering_by_density_of_states_microvolt_per_K": {"300 K": [394, 203, 50, 21], "600 K": [521, 325, 144, 54], "900 K": [609, 411, 222, 87]}, "seebeck_coefficient_by_axis_microvolt_per_K": {"a": {"300 K": [479, 287, 139, 88], "600 K": [648, 451, 272, 144], "900 K": [741, 543, 351, 183]}, "c": {"300 K": [512, 321, 168, 71], "600 K": [660, 464, 277, 122], "900 K": [740, 542, 348, 176]}}, "conductivity_over_relaxation_time_1e18_per_ohm_m_s": {"300 K": [0.026, 0.25, 2.0, 14], "600 K": [0.017, 0.17, 1.6, 13], "900 K": [0.014, 0.14, 1.4, 12]}, "conductivity_over_relaxation_time_by_axis_1e18_per_ohm_m_s": {"a": {"300 K": [0.03, 0.29, 2.2, 15], "600 K": [0.019, 0.19, 1.8, 14], "900 K": [0.016, 0.16, 1.5, 13]}, "c": {"300 K": [0.017, 0.17, 1.5, 13], "600 K": [0.014, 0.13, 1.3, 11], "900 K": [0.011, 0.11, 1.1, 9.4]}}, "fermi_level_below_the_valence_band_top_eV": {"300 K": [-0.08, -0.02, 0.06, 0.2], "600 K": [-0.24, -0.12, 0.01, 0.17], "900 K": [-0.44, -0.26, -0.08, 0.14]}, "conductivity_mass_in_electron_masses": {"300 K": [1.1, 1.1, 1.4, 2.0], "600 K": [1.6, 1.6, 1.7, 2.1], "900 K": [2.0, 2.0, 2.0, 2.3]}, "seebeck_mass_in_electron_masses": {"300 K": [0.95, 0.98, 1.3, 2.9], "600 K": [1.7, 1.7, 1.9, 2.7], "900 K": [2.3, 2.3, 2.3, 2.7]}, "highest_power_factor_over_relaxation_time_1e10_W_per_m_K2_s": {"300 K": 9.6, "600 K": 25, "900 K": 40}, "doping_at_that_power_factor_per_cm3": {"300 K": 1e+21, "600 K": 1e+21, "900 K": 1e+21}, "seebeck_coefficient_at_that_power_factor_microvolt_per_K": {"300 K": 83, "600 K": 138, "900 K": 181}, "with_a_coefficient_of_at_least_100_microvolt_per_K": {"highest_power_factor_over_relaxation_time_1e10_W_per_m_K2_s": {"300 K": 7.6}, "doping_at_that_power_factor_per_cm3": {"300 K": 5e+20}, "seebeck_coefficient_at_that_power_factor_microvolt_per_K": {"300 K": 100}}, "gap_of_these_bands_eV": 5.24}, "structure": {"origin_choice": 2, "cell": {"a": 4.307, "c": 7.602}, "sites": [["Ac", "2c", 0.25, 0.25, 0.1642], ["O", "2a", 0.75, 0.25, 0], ["Br", "2c", 0.25, 0.25, 0.6363]], "relaxed_in": "r²SCAN", "starting_structure": "a measured one from the Crystallography Open Database"}, "ground_state": {"method": "r²SCAN", "program": "dft", "energy_above_hull_meV_per_atom": 0, "magnetic_order": "none"}, "notes_on_the_results": {"notes": ["The bands are r²SCAN's, corrected by a fit to HSE06's own levels at 42 k-points. Near the edges the fit misses a point that is left out of it by about 5 meV, on average.", "The bands have a gap of 5.24 eV, against a gap of 4.56 eV in r²SCAN with spin–orbit coupling. HSE06 places f bands only roughly, so these results would be unreliable if the narrow f bands of Ac lay near a band edge, which this calculation doesn't tell.", "Within 0.3 eV of their top, the valence bands have maxima at Γ (one valley) and at Γ (one valley, 0.15 eV lower).", "The highest power factor is sought among the dopings of 10¹⁷ to 10²¹ per cm³ that give the coefficient the carriers' own sign, and leave the Fermi level within 0.5 eV of the gap. At 300, 600 and 900 K it is still rising at one of those limits. At 300 K its coefficient is under 100 μV/K in size, so the carriers' own conduction of heat would leave a poor thermoelectric."]}, "run_times": {"this_property": ["r²SCAN+SOC single point with band energies, 2 runs (6 atoms, 64 k-points): 34 s (bands at 61 k-points) and 35 s (bands at 40 k-points) on 16 vCPUs (Intel Xeon).", "r²SCAN+SOC single point with band energies, 3 runs (6 atoms, 64 k-points): from 41 s (bands at 6 k-points) to 59 s (bands at 19 k-points) on 4 vCPUs (Intel Xeon), summing to 2.6 min.", "Gaussian-process model of a hybrid's correction to the bands, 3 runs: 1 to 2 s each on 4 vCPUs (AMD EPYC), summing to 4 s.", "HSE06+SOC single point with band energies, 2 runs (6 atoms, 75 k-points, light settings): 26 min (bands at 12 k-points) and 42 min (bands at 18 k-points) on 32 vCPUs (Intel Xeon).", "BoltzTraP2, band interpolation and Boltzmann transport (6 atoms, 8 bands, 102 irreducible k-points): 5 s on 4 vCPUs (AMD EPYC).", "BoltzTraP2, band interpolation and search for valleys (6 atoms, 8 bands, 102 irreducible k-points): 2 s on 4 vCPUs (AMD EPYC).", "Together these used 37 vCPU-hours."]}}